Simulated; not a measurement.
{"formula": "Bi2MgO4", "space_group": "C2/m", "property": "point defect", "of": {"defect": "Li on Mg's site"}, "method": {"name": "DD-RSH-CAM supercell at one k-point, with the atoms held where r²SCAN left them after a search in PBEsol, and corrected for its size", "program": "VASP 6.6.1, with our DFT code for the band gap and the permittivities, and pydefect 0.10.1 for the correction", "known_error": "Four deep acceptors' levels were 0.4 to 1.2 eV deeper than measured."}, "notes": ["Charges from +1 to −1 were calculated, in a supercell of 56 atoms whose images lie 9.5 Å apart. There, at one mean-value k-point, away from Γ, VASP relaxed nine defect structures with PBEsol, and then, with r²SCAN, the best at each charge that the defect held. A relaxation stops, often at its first step in the second functional, once it is predicted to gain under 4 meV more in the first or 8 meV in the second, and that gain is counted. One that runs out of steps may have up to 50 meV left. The size correction (after Kumagai and Oba) uses a static permittivity of 8 to 42 by axis.", "This Li has no valence electron left to give once the defect's charge is −1, so at +1 the further holes are on the host's atoms. Only the nearest neighbours are listed, so longer bonds may be left out.", "In our tests on nine oxides of Zn, Cd or main-group metals, DD-RSH-CAM's gap was always wider than the measured one, by 0.7 eV on average. So this gap may be too wide, and levels may lie nearer one edge or both than is given."], "caution": "Some of these results are doubtful; see the notes after them.", "structure": {"cell": {"a": 10.306, "b": 3.365, "c": 6.701, "beta": 115.17}, "sites": [["Bi", "4i", 0.2051, 0, 0.2265], ["Mg", "2c", 0, 0, 0.5], ["O", "4i", 0.1679, 0, 0.8056], ["O", "4i", 0.3779, 0, 0.5502]], "relaxed_in": "r²SCAN", "starting_structure": "a calculated one from the Materials Project"}, "values": {"host_band_gap_eV": 4.06, "stable_charges": [1, -1], "transition_levels": [{"charges": "+1/-1", "above_valence_band_eV": 1.07, "below_conduction_band_eV": 2.99}]}, "ground_state": {"method": "r²SCAN", "program": "our DFT code", "energy_above_hull_meV_per_atom": 49, "magnetic_order": "none"}, "notes_on_the_results": {"notes": ["VASP then ran DD-RSH-CAM on three of the defect's structures and on the perfect cell, with the atoms held. Those are the states that were stable in r²SCAN or might become so, and the hybrid hasn't tested any other charge. The valence-band top is the perfect cell's highest level, moved by r²SCAN's step from its k-point to the true top, and the gap of 4.1 eV is DD-RSH-CAM's by our DFT code. These values leave out spin–orbit coupling, which narrows the ground state's gap by 0.08 eV. DD-RSH-CAM's share of exact exchange falls from 100% at short range to 21% at long range, which is the inverse of the crystal's electronic permittivity, and is half way between at 0.4 Å.", "As the Fermi level rises through the gap, the defect's charge goes from +1 to −1. (+1/−1) lies 1.07 eV above the valence-band top and 2.99 eV below the conduction-band bottom. It takes more than one electron at once (negative U), and there the charge 0 lies 0.20 eV higher.", "Counting from the valence-band top, the study from r²SCAN's energies, in HSE06's gap of 3.2 eV, has (+1/0) unsettled at 0.02 eV; (0/−1) at 0.59 eV. That puts (0/−1) 2.64 eV below HSE06's conduction-band bottom. That study's energy at a charge of 0 isn't plain r²SCAN's, whose self-interaction tends to spread a carrier. The trapped hole's energy is taken from its orbital, as calculated in the same structure without that carrier.", "At a charge of −1, it has 6 O at 2.02 to 2.38 Å, where Mg had 6 O at 2.04 to 2.21 Å. At a charge of +1, it has 5 O at 1.92 to 2.13 Å, where Mg had 6 O at 2.04 to 2.21 Å (of which 1 O is now 2.84 Å away), and lies 0.5 Å off the site, and two O have formed a bond of 1.53 Å.", "At a charge of +1, DD-RSH-CAM leaves a force of 0.9 eV/Å, net of any in the perfect cell, on an atom, so that state might gain up to some tenths of an eV by relaxing. With self-interaction taken out, the study in r²SCAN traps a hole 0.59 eV from the valence-band top, at a charge of 0. Methods can differ by half an eV or more on such a carrier, even on one structure.", "The remaining notes are on the crystal's structure and ground state.", "The crystal's relaxation began in space group C2/m with 14 atoms in the primitive cell, and ended within 0.03 Å of a smaller cell in that group.", "Another structure of this formula, one built by analogy with a form of MgSb₂O₄, in space group P4_2/mbc, lies 39 meV per atom below the crystal.", "Without spin–orbit coupling, a wide gap in r²SCAN of an oxide of Bi is typically within about 10% of the measured edge of absorption."]}, "run_times": {"this_property": ["Our DFT code, r²SCAN DFPT permittivity and Born charges with their ground state (7 atoms, 108 k-points, further k-points of its own for the field's response): 9 s on 16 vCPUs (AMD EPYC).", "Our DFT code, RPA@r²SCAN dielectric matrix at one q-point with its ground state (7 atoms, 9 k-points, 944 empty bands, 150 eV screening cutoff): 10 s on 16 vCPUs (AMD EPYC).", "Our DFT code, DD-RSH-CAM single point (7 atoms, 108 k-points): 39 s on 16 vCPUs (AMD EPYC).", "Our DFT code, DD-RSH-CAM's screened stand-in single point with band energies (7 atoms, 108 k-points, bands at 3 k-points): 37 s on 16 vCPUs (Intel Xeon).", "Our DFT code, r²SCAN single point, 2 runs (7 atoms): 7 s (108 k-points) and 19 s (450 k-points) on 4 vCPUs.", "Our DFT code, HSE06 single point with band energies (7 atoms, 108 k-points, bands at 3 k-points): 45 s on 16 vCPUs (Intel Xeon).", "Our DFT code, r²SCAN single point with band energies (7 atoms, 225 k-points, bands at 4 k-points): 9 s on 4 vCPUs (Intel Xeon Platinum 8488C).", "Our DFT code, r²SCAN DFPT Γ-point phonons, permittivity and Born charges with their ground state (7 atoms, 108 k-points, further k-points of its own for the field's response): 13 s on 16 vCPUs (AMD EPYC).", "pydefect, finite-size charge corrections, 17 runs: 2 to 6 s each on 4 vCPUs, summing to 49 s.", "Its runs, timed or not, include those on the perfect crystal, and the semilocal search for the defect's structures."]}}